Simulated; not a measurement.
{"formula": "BaMgSe2", "space_group": "Cmcm", "property": "orbital make-up of the electronic states", "method": {"name": "r²SCAN+rVV10, with Löwdin's projections of the states", "program": "our DFT code", "known_error": "In our tests on 61 crystals, our DFT code and VASP agreed within 0.05 eV on a centre and 1 point on a share nine times in ten, but another choice of orbitals often changes a share by 10 to 60% of itself, and typically moves a centre by 0.1 eV, or by 0.3 for an early metal's d and 0.7 for a metal's p."}, "notes": ["Our DFT code projects the states on free atoms' orbitals, made orthogonal by Löwdin's method, and our own script averages over energy, so counts and shares are approximate.", "A shell's centre is the mean energy of the middle 80% of its filled states, over all its element's atoms, and its marks are the means around their 10% and 90% points. Its count includes its share of the bonds, so a formally empty shell has one too.", "Energies are from the valence-band top, and states are counted down to −17 eV. A shell may have gaps between its marks, so its centre is a mean and needn't be a level. Weight in a distant band can pull a mark far out, and the centre too.", "The shares of the highest filled and the lowest empty state are means over any states that are degenerate with them. Those within 0.3 eV can differ, since a flatter band nearby can outweigh that state.", "The rest of the states lies in shells that aren't named, such as most elements' outer s, or in no orbital, as between the atoms. Most metals' empty p shells aren't projected on, so their neighbours' counts and shares take in part of that weight.", "The empty d shell of Ba is projected on for the shares, and not for the counts.", "The d shell of Ba is wide enough to take in part of the neighbours' states, so its weight in the filled states can be too high.", "These states are calculated without spin–orbit coupling, which would split Ba 5p and Se 4p.", "The remaining notes are on the crystal's structure and ground state.", "The gap in r²SCAN+rVV10 is typically 20 to 30% too narrow, by our tests."], "structure": {"cell": {"a": 4.306, "b": 14.663, "c": 7.44}, "sites": [["Ba", "4c", 0, 0.3818, 0.25], ["Mg", "4c", 0, 0.1177, 0.25], ["Se", "4a", 0, 0, 0], ["Se", "4c", 0, 0.7117, 0.25]], "relaxed_in": "r²SCAN+rVV10", "starting_structure": "a calculated one, made by putting other elements into a structure from the Materials Project or the Crystallography Open Database and relaxing it with the learned potential PET-OMat"}, "values": {"filled_shells": {"Ba 5p": {"electrons_per_atom": 6.0, "centre_eV": -12.43, "lower_mark_eV": -13.0, "upper_mark_eV": -11.4}, "Se 4p": {"electrons_per_atom": 5.5, "centre_eV": -1.59, "lower_mark_eV": -3.1, "upper_mark_eV": -0.6}}, "shares_within_0.3_eV_of_the_valence_band_top_percent": {"Se 4p": 96, "Ba 5d": 2, "the rest": 2}, "shares_within_0.3_eV_of_the_conduction_band_bottom_percent": {"Ba 5d": 86, "Se 4p": 3, "the rest": 12}, "shares_of_the_highest_filled_state_percent": {"Se 4p": 98, "Ba 5d": 1, "the rest": 1}, "shares_of_the_lowest_empty_state_percent": {"Ba 5d": 88, "the rest": 12}}, "ground_state": {"method": "r²SCAN+rVV10", "program": "our DFT code", "energy_above_hull_meV_per_atom": 28, "magnetic_order": "none"}, "notes_on_the_results": {"notes": ["The highest energy at which Ba 5p holds most of the states is −12.21 eV, with no empty range between that and the next filled states."]}, "run_times": {"this_property": ["Our DFT code, r²SCAN+rVV10 single point with density of states, 2 runs (8 atoms, 144 k-points, 1,568-point k-mesh for the density of states): 25 to 31 s each on 16 vCPUs (AMD EPYC).", "Of these, the runs added for the analysis of the shells (methods run: r²SCAN+rVV10) used 8.3 vCPU-minutes.", "Of these, the runs added for the analysis of the band edges (methods run: r²SCAN+rVV10) used 6.7 vCPU-minutes.", "A calculation may also rest on runs that weren't added for it."]}}